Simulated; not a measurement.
{"formula": "Na3BiSiO4(CO3)", "space_group": "P2_1/m", "property": "refractive index and optical absorption", "method": {"name": "r²SCAN with spin–orbit coupling, by independent particles, with the shift that would give HSE06's gap without the coupling, and without excitons, local fields or phonons", "program": "dft", "known_error": "In our tests it missed 15 measured gaps of compounds of Tl, Pb or Bi by 0.4 eV on average, mostly too low, and eight refractive indices were 4% too high."}, "notes": ["Each transition is smeared by 0.1 eV, which limits how well an onset is placed.", "The remaining notes are on the crystal's structure and ground state.", "With spin–orbit coupling a gap in r²SCAN is usually too narrow, so it needn't be nearer the real one than the gap without."], "structure": {"cell": {"a": 5.114, "b": 7.078, "c": 9.404, "beta": 91.65}, "sites": [["Na", "2e", 0.2231, 0.25, 0.4133], ["Na", "4f", 0.2452, 0.507, 0.7481], ["Bi", "2e", 0.764, 0.25, 0.8703], ["Si", "2e", 0.2899, 0.25, 0.1001], ["C", "2e", 0.7308, 0.25, 0.5537], ["O", "2e", 0.1825, 0.25, 0.9314], ["O", "2e", 0.5115, 0.25, 0.618], ["O", "2e", 0.6099, 0.25, 0.0956], ["O", "2e", 0.7334, 0.25, 0.4174], ["O", "2e", 0.9505, 0.25, 0.6261], ["O", "4f", 0.1924, 0.0665, 0.1882]], "relaxed_in": "r²SCAN", "starting_structure": "a calculated one from the Materials Project"}, "values": {"refractive_index_at_long_wavelengths": 1.78, "electronic_permittivity": 3.16, "refractive_index_at_589_nm": 1.83, "refractive_index_at_589_nm_by_polarisation": {"at 21° from a": 1.81, "along b": 1.82, "at 20° from c": 1.85}, "birefringence_at_long_wavelengths": 0.037, "birefringence_at_589_nm": 0.037, "abbe_number": 22, "onset_of_direct_absorption_at_1_per_μm_eV": 3.96, "onset_above_band_gap_eV": 0.03, "onset_of_direct_absorption_at_10_per_μm_eV": 4.11, "direct_absorption_at_589_nm_per_μm": 0, "efficiency_of_an_ideal_solar_cell_0.5_μm_thick_by_direct_absorption_percent": 0.0}, "ground_state": {"method": "r²SCAN", "program": "dft", "energy_above_hull_meV_per_atom": 13, "magnetic_order": "none"}, "notes_on_the_results": {"notes": ["Every transition is moved up by 0.73 eV, which without the coupling would make the least direct gap 4.69 eV, as in HSE06. The coupling narrows r²SCAN's least direct gap by 0.73 eV, to 3.23 eV, which the shift makes 3.96 eV. It narrows r²SCAN's band gap by 0.56 eV, and the same change turns the 4.49 eV in HSE06 into 3.93 eV.", "All polarisations reach 1 per μm together, at 3.96 eV.", "Up to 11 eV, the mean ε₂, smoothed by 0.1 eV, has peaks of 1.7 at 4.7 eV, 2.0 at 5.9 eV, 2.8 at 6.7 eV and 3.3 at 8.7 eV.", "Without the coupling, by the same functional and shift, absorption would reach 1 per μm at 4.69 eV, which is 0.20 eV above its band gap of 4.49 eV; the spread between polarisations would be 0.26 eV; the index at 589 nm would be 1.79; the Abbe number would be 29.6; a film's efficiency would be 0.0%.", "The remaining notes are on the crystal's structure and ground state.", "Without spin–orbit coupling, a wide gap in r²SCAN of an oxide of Bi is typically within about 10% of the measured edge of absorption."]}, "run_times": {"this_property": ["r²SCAN single point (26 atoms, 36 k-points): 18 s on 4 vCPUs (Intel Xeon).", "HSE06 single point with band energies (26 atoms, 16 k-points, bands at 6 k-points): 82 s on 16 vCPUs (Intel Xeon).", "r²SCAN+SOC single point with band energies (26 atoms, 36 k-points, with a search for the band edges over many further k-points): 18 s on 16 vCPUs (Intel Xeon).", "r²SCAN+SOC single point with independent-particle optics (26 atoms, 96 k-points, 768-point k-mesh for the optics, 334 bands): 8.4 min on 16 vCPUs (AMD EPYC).", "r²SCAN single point with independent-particle optics (26 atoms, 96 k-points, 768-point k-mesh for the optics, 167 bands): 48 s on 16 vCPUs (AMD EPYC).", "r²SCAN single point with independent-particle optics (26 atoms, 48 k-points, 24-point k-mesh for the optics, 167 bands, k·p interpolation between the k-points): 99 s on 4 vCPUs (Intel Xeon).", "Together these used 3.0 vCPU-hours."]}}